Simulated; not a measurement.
{"formula": "Cu3Au4Ga", "space_group": "Pmma", "property": "plasma frequency and Fermi velocity", "method": {"name": "r²SCAN", "program": "The DFT code and BoltzTraP2 26.3.1", "known_error": "In our tests on 28 metals, its plasma frequencies missed the measured ones by 13% in the median and were mostly too high, most of all in the magnets Fe and FeSn, at 1.7 and 2.6 times the measured."}, "notes": ["BoltzTraP2 interpolated the bands from 7056 irreducible k-points. The sums over the Fermi surface are at 300 K, without spin–orbit coupling. The plasma frequency is Drude's, unscreened. All electrons are taken to have one mean free path λ, which isn't calculated. Correlations that make electrons heavier are left out."], "values": {"plasma_frequency_eV": 7.17, "rms_fermi_velocity_1e5_m_per_s": 10.2, "resistivity_times_mean_free_path_1e-16_ohm_m2": 10.2, "lowest_plasma_frequency_eV": 6.86, "highest_plasma_frequency_eV": 7.44, "resistivity_times_mean_free_path_along_best_axis_1e-16_ohm_m2": 9.62, "resistivity_times_mean_free_path_along_worst_axis_1e-16_ohm_m2": 10.8}, "structure": {"cell": {"a": 8.94, "b": 5.895, "c": 4.538}, "sites": [["Cu", "2a", 0, 0, 0], ["Cu", "2e", 0.25, 0, 0.4076], ["Cu", "2f", 0.25, 0.5, 0.4087], ["Au", "4h", 0, 0.2473, 0.5], ["Au", "4k", 0.25, 0.2473, 0.916], ["Ga", "2b", 0, 0.5, 0]], "relaxed_in": "r²SCAN", "starting_structure": "a calculated one from the Alexandria database"}, "ground_state": {"method": "r²SCAN", "program": "dft", "energy_above_hull_meV_per_atom": 20, "magnetic_order": "none"}, "notes_on_the_results": {"notes": ["The plasma frequency is 7.44 eV along a, 7.20 along c and 6.86 along b, with a root mean square of 7.17. On their own k-mesh, these sums have 0.28 states per eV and atom at the Fermi level.", "The resistivity times λ is 9.62 × 10⁻¹⁶ Ω m² along a, 10.1 along c and 10.8 along b, with a harmonic mean of 10.2."]}, "run_times": {"this_property": ["r²SCAN single point with band energies, 27 runs (16 atoms, 180 k-points): from 13 s (bands at 69 k-points) to 87 s (bands at 320 k-points) on 16 vCPUs, summing to 16 min.", "BoltzTraP2, band interpolation and Boltzmann transport, 5 runs (16 atoms, 10 bands): from 12 s (69 irreducible k-points) to 51 s (2,595 irreducible k-points) on 4 vCPUs (AMD EPYC), summing to 1.8 min.", "BoltzTraP2, band interpolation and Boltzmann transport (16 atoms, 10 bands, 7,056 irreducible k-points): 3.2 min on 32 vCPUs (AMD EPYC).", "Together these used 6.2 vCPU-hours."]}}